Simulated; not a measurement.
{"formula": "K3HoBi2Se6", "space_group": "C2/m", "property": "orbital make-up of the electronic states", "method": {"name": "r²SCAN+rVV10, with Löwdin's projections of the states", "program": "our DFT code", "known_error": "In our tests on 61 crystals, our DFT code and VASP agreed within 0.05 eV on a centre and 1 point on a share nine times in ten, but another choice of orbitals often changes a share by 10 to 60% of itself, and typically moves a centre by 0.1 eV, or by 0.3 for an early metal's d and 0.7 for a metal's p."}, "notes": ["Our DFT code projects the states on free atoms' orbitals, made orthogonal by Löwdin's method, and our own script averages over energy, so counts and shares are approximate.", "A shell's centre is the mean energy of the middle 80% of its filled states, over all its element's atoms, and its marks are the means around their 10% and 90% points. Its count includes its share of the bonds, so a formally empty shell has one too.", "Energies are from the valence-band top, and states are counted down to −17 eV. A shell may have gaps between its marks, so its centre is a mean and needn't be a level. Weight in a distant band can pull a mark far out, and the centre too.", "The shares of the highest filled and the lowest empty state are means over any states that are degenerate with them. Those within 0.3 eV can differ, since a flatter band nearby can outweigh that state.", "The rest of the states lies in shells that aren't named, such as most elements' outer s, or in no orbital, as between the atoms. Most metals' empty p shells aren't projected on, so their neighbours' counts and shares take in part of that weight.", "The d shell of Ho is wide enough to take in part of the neighbours' states, so its weight in the filled states can be too high.", "These states are calculated without spin–orbit coupling, which would split Bi 6p and Se 4p.", "The remaining notes are on the crystal's structure and ground state.", "Ho is calculated as trivalent, with its 4f electrons held in the core, so their moment and levels are left out. Its PAW file is pslibrary's, regenerated with an added f projector that was set by agreement with VASP.", "Without spin–orbit coupling, the gap in r²SCAN+rVV10 of a compound of Pb, Bi or Po can be far wider than the real one, as it is in PbTe and Bi₂Te₃.", "With spin–orbit coupling a gap in r²SCAN+rVV10 is usually too narrow, so it needn't be nearer the real one than the gap without.", "The ground state's values with spin–orbit coupling are our DFT code's without it, plus the changes that VASP finds in r²SCAN, since our DFT code can't add it with our PAW files that hold 4f electrons in the core."], "caution": "The crystal's structure or ground state is in some doubt; see the notes after the results.", "values": {"filled_shells": {"K 3p": {"electrons_per_atom": 6.0, "centre_eV": -13.25, "lower_mark_eV": -13.4, "upper_mark_eV": -12.9}, "Ho 5d": {"electrons_per_atom": 1.8, "centre_eV": null, "lower_mark_eV": null, "upper_mark_eV": -0.7}, "Bi 6s": {"electrons_per_atom": 2.0, "centre_eV": -9.72, "lower_mark_eV": -12.8, "upper_mark_eV": -3.0}, "Bi 6p": {"electrons_per_atom": 2.2, "centre_eV": null, "lower_mark_eV": null, "upper_mark_eV": -2.0}, "Se 4p": {"electrons_per_atom": 4.9, "centre_eV": -1.57, "lower_mark_eV": -3.3, "upper_mark_eV": -0.5}}, "shares_within_0.3_eV_of_the_valence_band_top_percent": {"Se 4p": 84, "Bi 6s": 11, "Ho 5d": 3, "Bi 6p": 1, "the rest": 2}, "shares_within_0.3_eV_of_the_conduction_band_bottom_percent": {"Bi 6p": 58, "Se 4p": 21, "Ho 5d": 1, "the rest": 20}, "shares_of_the_highest_filled_state_percent": {"Se 4p": 86, "Bi 6s": 12, "the rest": 2}, "shares_of_the_lowest_empty_state_percent": {"Bi 6p": 56, "Se 4p": 19, "the rest": 25}}, "structure": {"cell": {"a": 7.331, "b": 12.695, "c": 7.957, "beta": 107.88}, "sites": [["K", "2a", 0, 0, 0], ["K", "4g", 0, 0.3298, 0], ["Ho", "2d", 0, 0.5, 0.5], ["Bi", "4h", 0, 0.1662, 0.5], ["Se", "4i", 0.2462, 0, 0.7129], ["Se", "8j", 0.2329, 0.3375, 0.7116]], "relaxed_in": "r²SCAN+rVV10", "starting_structure": "a calculated one from the Alexandria database"}, "ground_state": {"method": "r²SCAN+rVV10", "program": "our DFT code", "energy_above_hull_meV_per_atom": 0, "magnetic_order_without_4f_moments": "none"}, "notes_on_the_results": {"notes": ["Part of Ho 5d lies far down, among the s bands, which pull its lower mark down to −11.7 eV, and can pull its centre too, which comes out at −2.86 eV, so neither is given as a value.", "Part of Bi 6p lies far down, among the s bands, which pull its lower mark down to −10.0 eV, and can pull its centre too, which comes out at −3.49 eV, so neither is given as a value.", "The highest energy at which K 3p holds most of the states is −13.03 eV, with no empty range between that and the next filled states.", "The remaining notes are on the crystal's structure and ground state.", "The ground state's band edges weren't searched for again with spin–orbit coupling, so its gap with that may be too wide."]}, "run_times": {"this_property": ["Our DFT code, r²SCAN+rVV10 single point with density of states (12 atoms, 4×4×4 k-mesh, 648-point k-mesh for the density of states): 25 s on 16 vCPUs (AMD EPYC)."]}}